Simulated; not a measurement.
{"formula": "Ni3Rh2", "space_group": "Immm", "property": "relaxed structure and formation energy", "method": {"name": "r²SCAN", "program": "dft", "known_error": "On magnetic metals in our tests, it missed measured formation enthalpies by 0.08 eV per atom and volumes by 2% on average. Its competing phases and elements may have used any of our builds. Put on one zero, their energies agreed within 0.13 meV per atom in nine of ten, but about one magnetic run in fifty ended in another state."}, "notes": ["A learned potential took the relaxation's first steps, and DFT finished it. No distortion of lower symmetry was looked for, except any that an order of spins or orbitals brings, so the crystal may be unstable against one.", "The hull is built from a list of measured and predicted phases of these elements, in the same method. Most of those were relaxed by a learned potential and then loosely by DFT, which in a few left the potential's cell as it was.", "In our tests the cohesive energies of 22 transition metals missed by 0.4 eV per atom on average, and a compound carries its elements' errors in proportion.", "The states at the Fermi level are averaged over about 0.1 eV.", "A label such as Ni1 counts that element's sites, in the structure's order.", "The formation energy is relative to ferromagnetic fcc Ni and fcc Rh.", "Our list of phases has no other structure of this formula, so none was compared.", "The calculation leaves out spin–orbit coupling, which is strong on Rh, and can change or remove the moments, and with them the order and any gap.", "r²SCAN can give a metal moments that are too large, or that the real one lacks, and can choose the wrong order."], "structure": {"cell": {"a": 2.602, "b": 3.61, "c": 12.872}, "sites": [["Ni", "2a", 0, 0, 0], ["Ni", "4i", 0, 0, 0.2006], ["Rh", "4i", 0, 0, 0.3968]], "relaxed_in": "r²SCAN", "before_relaxation": {"source": "a calculated one from the Alexandria database", "space_group": "Immm", "cell": {"a": 2.632, "b": 3.633, "c": 13.058}, "sites": [["Ni", "2a", 0, 0, 0], ["Ni", "4i", 0, 0, 0.2008], ["Rh", "4i", 0, 0, 0.3971]]}}, "values": {"formation_energy_eV_per_atom": 0.016, "energy_above_hull_meV_per_atom": 18, "cohesive_energy_eV_per_atom": 4.95, "band_gap_eV": 0.0, "states_at_fermi_level_per_eV_per_atom": 0.95, "unenhanced_sommerfeld_coefficient_mJ_per_K2_per_mol_of_atoms": 2.25, "density_g_per_cm3": 10.49, "volume_Å3_per_atom": 12.09, "magnetic_order": "ferromagnetic", "kind_of_order_is_decided_in_this_method": true, "net_moment_μB_per_formula_unit": 4.44, "dimensions_of_bonding": 3, "is_polar": false, "nearest_neighbours_Å": {"Ni–Rh": 2.53, "Ni–Ni": 2.56}, "neighbours": {"Ni1": "4 Ni (2 at 2.58 and 2 at 2.60 Å) and 8 Rh at 2.59 Å [cuboctahedron]", "Ni2": "5 Rh (1 at 2.53 and 4 at 2.55 Å) and 7 Ni (4 at 2.56, 1 at 2.58 and 2 at 2.60 Å) [cuboctahedron]", "Rh": "9 Ni (1 at 2.53, 4 at 2.55 and 4 at 2.59 Å) and 3 Rh (2 at 2.60 and 1 at 2.66 Å) [cuboctahedron]"}, "lowest_mixture_of_other_formulas": [{"formula": "Ni4Rh", "space_group": "I4/m", "share_of_atoms": 0.75, "formation_energy_eV_per_atom": -0.002, "structure_is_from": "Alexandria"}, {"formula": "Rh", "share_of_atoms": 0.25}], "energy_above_that_mixture_meV_per_atom": 18}, "notes_on_the_results": {"notes": ["The relaxed crystal is itself among the listed phases, one from Alexandria."]}, "run_times": {"relaxation_and_ground_state": ["The learned potential PET-OMat, first guess at the structure, which DFT may not use (5 atoms): 14 s on 4 vCPUs (AMD EPYC).", "r²SCAN single point, 15 runs: from 7 s (5 atoms, 200 k-points, spin-polarised) to 38 s (5 atoms, 1,620 k-points, spin-polarised) on 4 vCPUs (AMD EPYC), summing to 5.1 min.", "r²SCAN single point, 14 runs (spin-polarised): from 9 s (10 atoms, 480 k-points, light settings) to 20 s (20 atoms, 192 k-points, light settings) on 16 vCPUs (AMD EPYC), summing to 3.4 min.", "r²SCAN relaxation, 6 runs (spin-polarised): from 10 s (5 atoms, 640 k-points, 5 steps) to 31 s (10 atoms, 720 k-points, 5 steps) on 16 vCPUs (AMD EPYC), summing to 2.0 min.", "r²SCAN single point with band energies (5 atoms, 1,620 k-points, bands at 535 k-points, spin-polarised): 16 s on 16 vCPUs (AMD EPYC).", "Together these used 1.9 vCPU-hours."]}}